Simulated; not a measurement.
{"formula": "AgZn2MnSe4", "space_group": "I-42m", "property": "magnetic ground state among collinear orders", "method": {"name": "r²SCAN", "program": "dft", "known_error": "On metals of V to Ni other than oxides and halides in our tests, it told rightly whether a magnet has a net moment or is an antiferromagnet in 82 of 96, made strong magnets' net moments 14% too large on average, and gave moments to 13 of 22 that have no magnetic order. Its competing phases and elements may have used any of our builds. Put on one zero, their energies agreed within 0.13 meV per atom in nine of ten, but about one magnetic run in fifty ended in another state."}, "notes": ["The moments are spins alone, and a site's is that within a sphere whose radius is about 0.4 of its atom's shortest bond.", "The polarisation is averaged over about 0.1 eV.", "Without a U, r²SCAN can turn an insulating sulfide or selenide with moments into a metal, as r²SCAN did GaV₄S₈ in our tests, though most such metals had no gap in HSE06 either.", "r²SCAN can give a metal moments that are too large, or that the real one lacks, and can choose the wrong order."], "caution": "Some of these results are doubtful; see the notes after them.", "structure": {"cell": {"a": 5.656, "c": 11.928}, "sites": [["Ag", "2a", 0, 0, 0], ["Zn", "4d", 0, 0.5, 0.25], ["Mn", "2b", 0, 0, 0.5], ["Se", "8i", 0.2391, 0.2391, 0.3685]], "relaxed_in": "r²SCAN", "starting_structure": "a calculated one from the Alexandria database"}, "values": {"magnetic_order": "ferromagnetic", "kind_of_order_is_decided_in_this_method": true, "net_moment_μB_per_formula_unit": 4.0, "magnetisation_T": 0.24, "site_moments_μB": {"Ag": -0.08, "Mn": 4.02, "Se": -0.07}, "spin_polarisation_at_fermi_level_percent": 100, "whole_band_gap_of_the_insulating_spin_eV": 2.19, "list_of_orders": [{"order": "parallel spins", "energy_meV_per_magnetic_atom": 0}, {"order": "spins opposed in all of the Mn–Mn pairs at 5.66 Å and half at 7.18 Å", "energy_meV_per_magnetic_atom": 37}, {"order": "spins opposed in none of the Mn–Mn pairs at 5.66 Å and all at 7.18 Å", "energy_meV_per_magnetic_atom": 54}, {"order": "spins opposed in 1/4 of the Mn–Mn pairs at 5.66 Å and 1/4 at 7.18 Å", "energy_meV_per_magnetic_atom": 64}]}, "ground_state": {"method": "r²SCAN", "program": "dft", "energy_above_hull_meV_per_atom": 58}, "notes_on_the_results": {"notes": ["By their coarse meshes of k-points, the list's energies can be several meV off.", "This is the lowest state found from seven collinear starts. The list's distances and energies, per Mn, are from rougher runs with fewer k-points, on the structure relaxed from parallel spins. With the two compared states relaxed and with the full k-points, the best other state lies 32 meV per Mn higher. The list leaves out further states, from +130 up.", "The Mn ions lie on a symmetry axis and, by a rough count from the net moment, may have their d level partly filled. Uniform strains that split it led to no clearly lower state, but no run started from a Jahn–Teller distortion that alternates from ion to ion. So r²SCAN could have missed a gap that needs such a distortion, or an order of the orbitals or charges.", "It is a half-metal, with its gap in the minority spin."]}}